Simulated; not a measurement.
{"formula": "YAu3", "space_group": "Pmmn", "property": "relaxed structure and ground state", "method": {"name": "vdW-DF2", "program": "VASP 6.6.1", "in_general": "The crystal is relaxed with density functional theory in VASP, a plane-wave PAW code, using vdW-DF2, a nonlocal van der Waals functional, with spin. DFT starts from a learned potential's guess (PET-MAD or PET-OMat) where that lies near the starting structure, and from the starting structure too where the guess goes far. A few collinear magnetic orders are tried wherever a moment survives, and the relaxation keeps the starting symmetry unless such an order lowers it. All this is at 0 K, for perfectly ordered crystals, without zero-point energy, spin–orbit coupling or a Hubbard U. VASP gives the energies, forces and stresses, and our own optimiser moves the atoms and the cell, with the stress corrected for the finite cutoff."}, "values": {"volume_Å3_per_atom": 22.73, "density_g_per_cm3": 12.42, "formation_energy_eV_per_atom": -0.823, "band_gap_eV": 0.0, "magnetic_order": "none"}, "structure": {"origin_choice": 2, "cell": {"a": 5.172, "b": 6.666, "c": 5.274}, "sites": [["Y", "2a", 0.25, 0.25, 0.163], ["Au", "2b", 0.25, 0.75, 0.1622], ["Au", "4e", 0.25, 0.5041, 0.6687]], "relaxed_in": "vdW-DF2", "starting_structure": "a calculated one from the Materials Project", "before_relaxation": {"space_group": "Pmmn", "origin_choice": 2, "cell": {"a": 5, "b": 6.228, "c": 5.103}, "sites": [["Y", "2a", 0.25, 0.25, 0.1555], ["Au", "2b", 0.25, 0.75, 0.1691], ["Au", "4e", 0.25, 0.5077, 0.6614]]}}, "notes_on_the_results": {"notes": ["Relaxed YAu₃: space group Pmmn, 8 atoms in the primitive cell, 22.73 Å³ per atom, 12.42 g/cm³", "Neighbours: Y has 12 Au at 3.10 to 3.33 Å [anticuboctahedron]. Au1 has 8 Au (2 at 3.08, 2 at 3.13 and 4 at 3.22 Å) and 4 Y (2 at 3.10 and 2 at 3.33 Å) [anticuboctahedron]. Au2 has 8 Au at 3.08 to 3.39 Å and 4 Y (1 at 3.11, 1 at 3.16 and 2 at 3.19 Å) [anticuboctahedron].", "Formation energy: −0.823 eV per atom, from hcp Y (space group P6_3/mmc) and fcc Au (space group Fm-3m).", "Magnetism: no moments. No lower state came from starting with parallel spins.", "Band gap (vdW-DF2): none, so it is a metal. The density of states at the Fermi level, averaged over about 0.1 eV, is 0.34 per eV per atom."]}, "run_times": {"this_calculation": ["VASP, vdW-DF2 single point, 4 runs (8 atoms): from 69 s (144 k-points, light settings) to 4.3 min (144 k-points, spin-polarised, light settings) on 16 vCPUs, summing to 9.3 min.", "The learned potential PET-OMat, finite-difference Hessian to precondition DFT's relaxation, 2 runs (8 atoms): 8 to 11 s each on 4 vCPUs (AMD EPYC).", "VASP, vdW-DF2 relaxation, 2 runs (8 atoms): 11 min (120 k-points, 6 steps) and 34 min (240 k-points, 8 steps) on 16 vCPUs (Intel Xeon).", "VASP, vdW-DF2 single point with band energies (8 atoms, 240 k-points, bands at 142 k-points): 16 min on 16 vCPUs (AMD EPYC).", "Together these used 19 vCPU-hours."]}}